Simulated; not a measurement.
{"formula": "HfZn2Ga2", "space_group": "Cmcm", "property": "plasma frequency and Fermi velocity", "method": {"name": "r²SCAN", "program": "The DFT code and BoltzTraP2 26.3.1", "known_error": "In our tests on 28 metals, its plasma frequencies missed the measured ones by 13% in the median and were mostly too high, most of all in the magnets Fe and FeSn, at 1.7 and 2.6 times the measured."}, "notes": ["BoltzTraP2 interpolated the bands from 1584 irreducible k-points. The sums over the Fermi surface are at 300 K, without spin–orbit coupling. The plasma frequency is Drude's, unscreened. All electrons are taken to have one mean free path λ, which isn't calculated. Correlations that make electrons heavier are left out."], "values": {"plasma_frequency_eV": 5.27, "rms_fermi_velocity_1e5_m_per_s": 7.83, "resistivity_times_mean_free_path_1e-16_ohm_m2": 14.7, "lowest_plasma_frequency_eV": 3.41, "highest_plasma_frequency_eV": 6.32, "resistivity_times_mean_free_path_along_best_axis_1e-16_ohm_m2": 10.0, "resistivity_times_mean_free_path_along_worst_axis_1e-16_ohm_m2": 31.5}, "structure": {"cell": {"a": 3.895, "b": 21.212, "c": 3.88}, "sites": [["Hf", "4c", 0, 0.1447, 0.25], ["Zn", "4c", 0, 0.5446, 0.25], ["Zn", "4c", 0, 0.9595, 0.25], ["Ga", "4c", 0, 0.3646, 0.25], ["Ga", "4c", 0, 0.7497, 0.25]], "relaxed_in": "r²SCAN", "starting_structure": "a calculated one from the Alexandria database"}, "ground_state": {"method": "r²SCAN", "program": "dft", "energy_above_hull_meV_per_atom": 38, "magnetic_order": "none"}, "notes_on_the_results": {"notes": ["The plasma frequency is 6.32 eV along a, 5.62 along c and 3.41 along b, with a root mean square of 5.27. On their own k-mesh, these sums have 0.28 states per eV and atom at the Fermi level.", "The resistivity times λ is 10.0 × 10⁻¹⁶ Ω m² along a, 13.8 along c and 31.5 along b, with a harmonic mean of 14.7."]}, "run_times": {"this_property": ["r²SCAN single point with band energies, 7 runs (10 atoms, 280 k-points): from 11 s (bands at 96 k-points) to 34 s (bands at 1,584 k-points) on 16 vCPUs (AMD EPYC), summing to 2.2 min.", "BoltzTraP2, band interpolation and Boltzmann transport, 4 runs (10 atoms, 5 bands): from 7 s (96 irreducible k-points) to 20 s (1,584 irreducible k-points) on 4 vCPUs (AMD EPYC), summing to 43 s.", "Together these used 39 vCPU-minutes."]}}